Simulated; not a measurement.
{"formula": "RbOsH2Br8", "space_group": "P-1", "property": "magnetic ordering temperature, exchange couplings and magnons", "method": {"name": "r²SCAN+rVV10 fit to collinear orders' energies, with a classical Monte Carlo", "program": "The DFT code and UppASD 6.0.2", "known_error": "On insulators in our tests, it came within a quarter of the measured ordering temperature for 8 of 17, and was mostly too high."}, "notes": ["The couplings are from the energies of collinear orders, with the relaxed crystal held. 14 runs were made, in cells of up to 24 atoms. The k-meshes have 36 to 40 points.", "The Curie–Weiss temperature is much rougher than an ordering temperature, and can have the wrong sign where couplings compete.", "A coupling's neighbours are the number of such pairs that an atom of its first site has, on average.", "With the same couplings, quantum spins S would have mean-field and Curie–Weiss temperatures (S + 1)/S times as large as these classical ones.", "The values leave out spin–orbit coupling.", "The remaining notes are on the crystal's structure and ground state.", "Without a U, the gap in r²SCAN+rVV10 of a compound with moments on an open d shell can be several times too narrow.", "With spin–orbit coupling a gap in r²SCAN+rVV10 is usually too narrow, so it needn't be nearer the real one than the gap without.", "The magnetic orders were compared without spin–orbit coupling, which is strong on Os, and can change which is lowest.", "r²SCAN+rVV10 can choose the wrong magnetic order, or give one to a crystal that really has none."], "caution": "Some of these results are doubtful; see the notes after them.", "values": {"neel_temperature_K": null, "mean_field_temperature_K": 89, "curie_weiss_temperature_K": -139, "model_keeps_the_order": true, "magnon_bandwidth_meV": 20, "fastest_magnon_speed_km_per_s": 17, "mean_spins_with_what_they_induce_μB": {"Os": 3.0}, "chief_couplings": [{"pair": "Os–Os", "distance_Å": 6.48, "neighbours": 2, "spins": "opposed", "J_meV": -8.8}, {"pair": "Os–Os", "distance_Å": 6.48, "neighbours": 2, "spins": "parallel", "J_meV": -3.2}, {"pair": "Os–Os", "distance_Å": 6.56, "neighbours": 2, "spins": "opposed", "J_meV": -4.8}, {"pair": "Os–Os", "distance_Å": 9.12, "neighbours": 2, "spins": "opposed", "J_meV": -1.1}]}, "structure": {"cell": {"a": 6.485, "b": 6.483, "c": 9.122, "alpha": 76.9, "beta": 83.64, "gamma": 60.75}, "sites": [["Rb", "1a", 0, 0, 0], ["Os", "1g", 0, 0.5, 0.5], ["H", "2i", 0.3324, 0.3918, 0.1483], ["Br", "2i", 0.0013, 0.7673, 0.6498], ["Br", "2i", 0.3054, 0.1475, 0.6646], ["Br", "2i", 0.3155, 0.5482, 0.3373], ["Br", "2i", 0.3417, 0.3269, 0.0015]], "relaxed_in": "r²SCAN+rVV10", "starting_structure": "a calculated one from the Alexandria database"}, "ground_state": {"method": "r²SCAN+rVV10", "program": "dft", "energy_above_hull_meV_per_atom": 8, "magnetic_order": "antiferromagnetic"}, "notes_on_the_results": {"notes": ["They are fitted to E = −Σ J e·e over pairs of unit vectors, so a positive J favours parallel spins. There are 4 couplings, out to 9.1 Å, which take in those of longer bonds. The fit misses the energies by 0.15 meV per spin, where those energies span 30 meV per spin.", "All of one atom's couplings add up to: Os +23.1 meV. In such a sum each counts as positive where it favours this order. In the model, parallel spins lie 30 meV per spin above this order, with the structure held.", "This order isn't quite stable in the model, but cooling it in UppASD finds nothing that is lower by a thousandth of its energy.", "In a classical Monte Carlo (UppASD) it orders at 50 K, against 89 K in mean field. In one direction the order has next to no stiffness, so the Monte Carlo's figure depends much on the shape of the sample that was simulated, and isn't given as a value.", "The magnons are from linear spin-wave theory without anisotropy. The long waves' speed in the slowest direction couldn't be settled.", "The remaining notes are on the crystal's structure and ground state.", "The crystal's relaxation moved far from the starting structure.", "The crystal's strongest bonds, judged by their lengths, formed layers before its relaxation, and now form a three-dimensional network."]}, "run_times": {"this_property": ["r²SCAN+rVV10 single point, 14 runs (24 atoms, spin-polarised): from 6 s (40 k-points) to 24 s (36 k-points) on 16 vCPUs, summing to 3.2 min.", "UppASD, classical Heisenberg Monte Carlo temperature scan with the model's ground state and spin waves (2 spins and 8 couplings per cell, supercells of some thousands of spins): 22 s on 16 vCPUs (AMD EPYC).", "Together these used 57 vCPU-minutes."]}}